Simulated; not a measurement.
{"material": "amorphous Ti₅₁Bi₄₀Nb₉ oxide", "nominal_atomic_percent": {"Bi": 14.06, "Nb": 3.16, "O": 64.85, "Ti": 17.93}, "how_its_cells_were_made": "The learned potential PET-MAD-S 1.6 cooled 6 melts of about 100 atoms (starting temperature 3400 to 3800 K) at 76 to 84 K/ps, with its pressure corrected to DFT's, to 45% of their starting temperature, and then to 300 K in a few ps. VASP, in r²SCAN+rVV10 without spin, then relaxed each glass's atoms and volume at 0 K. Springs kept the hot anions from pairing. So fast a quench leaves more disorder than a real glass has, and the composition may really crystallise or unmix.", "cell": "Number 4 of 5. One cell's values scatter about the glass's.", "atoms_in_the_cell": {"Bi": 13, "Nb": 3, "O": 63, "Ti": 18}, "structure": {"method": "A learned potential's quench, last relaxed in r²SCAN+rVV10 by our DFT code.", "cubic_cell_side_angstrom": 10.916, "positions_angstrom": {"Bi": [[2.04, 5.71, 0.52], [10.62, 6.22, 6.33], [7.79, 9.0, 8.05], [3.26, 9.46, 8.27], [2.71, 2.19, 6.3], [9.22, 9.48, 1.18], [10.5, 4.43, 3.06], [2.66, 9.86, 0.97], [6.05, 3.81, 1.17], [9.12, 1.81, 6.96], [3.75, 1.94, 10.2], [3.93, 6.05, 4.12], [6.48, 2.45, 4.47]], "Nb": [[9.45, 9.02, 5.01], [5.48, 6.15, 9.65], [2.72, 5.51, 7.62]], "O": [[8.05, 4.94, 10.5], [4.2, 8.29, 0.71], [0.85, 1.28, 5.69], [1.46, 3.31, 2.42], [2.81, 1.15, 3.9], [4.92, 1.08, 5.22], [5.44, 4.07, 9.79], [8.63, 6.13, 7.27], [0.5, 9.49, 4.87], [9.26, 10.86, 4.51], [8.93, 10.84, 8.14], [6.75, 9.77, 0.89], [10.91, 5.52, 1.16], [7.09, 1.22, 6.41], [2.47, 1.33, 1.14], [3.49, 3.93, 4.14], [1.41, 7.63, 10.56], [9.87, 6.52, 9.68], [2.13, 6.7, 3.03], [6.23, 4.0, 6.09], [2.42, 9.66, 3.44], [6.1, 7.63, 2.8], [9.08, 2.7, 4.43], [6.17, 4.88, 3.24], [8.3, 8.2, 3.73], [10.63, 1.69, 8.63], [9.93, 2.74, 1.9], [3.51, 10.67, 9.97], [6.34, 7.78, 9.87], [7.57, 9.26, 5.88], [5.16, 1.88, 8.18], [9.83, 8.33, 6.77], [10.82, 0.45, 0.13], [3.81, 6.63, 9.0], [6.53, 5.59, 8.11], [10.59, 7.31, 4.39], [4.15, 4.35, 7.51], [5.77, 1.48, 0.2], [1.89, 4.89, 9.41], [2.23, 2.14, 8.44], [6.21, 6.89, 5.27], [0.18, 0.71, 2.8], [10.2, 4.22, 8.23], [0.99, 9.73, 8.72], [5.14, 2.04, 2.7], [0.78, 3.06, 10.67], [3.9, 3.81, 1.27], [2.88, 6.43, 5.97], [7.74, 1.18, 2.32], [7.79, 3.3, 8.2], [8.6, 5.31, 2.22], [5.75, 9.88, 7.89], [8.36, 5.49, 4.82], [8.3, 7.57, 0.94], [4.38, 10.57, 2.03], [3.48, 0.11, 6.93], [4.61, 9.1, 4.9], [1.49, 4.18, 6.99], [1.08, 6.99, 7.87], [6.22, 10.43, 3.6], [0.15, 8.62, 2.01], [5.61, 6.02, 0.64], [9.74, 9.17, 10.0]], "Ti": [[0.24, 7.9, 9.28], [8.67, 4.94, 8.73], [9.19, 6.06, 0.48], [9.3, 1.41, 3.23], [1.17, 0.22, 4.24], [7.11, 5.64, 6.16], [10.56, 10.88, 9.29], [5.48, 0.5, 6.97], [6.39, 8.81, 4.4], [6.1, 0.46, 1.64], [5.89, 3.57, 8.03], [7.42, 6.19, 3.34], [5.92, 8.06, 0.92], [0.86, 3.3, 8.84], [1.09, 8.17, 3.45], [3.25, 2.79, 2.73], [0.65, 1.94, 1.14], [4.24, 10.64, 3.92]]}}, "density": {"method": "The volume that VASP's r²SCAN+rVV10 gave after the learned potential's quench.", "known_error": "It was 4% from the measured density (root mean square) in 45 oxide glasses and dense films.", "g_per_cm3": 6.21}, "thermal_conductivity": {"method": "Calculated by the harmonic theory of Allen and Feldman, in r²SCAN+rVV10 without spin, by our plane-wave PAW DFT code. That relaxed the cell's atoms again at its volume, to 0.003 eV/Å, and found its force constants by perturbation theory, at 500 eV and Γ. They were interpolated to 4×4×4 wavevectors, with the long-ranged forces of the Born charges. A mode's diffusivity sums its couplings to the others by the heat flux, and we gave that sum's delta function a Gaussian's standard deviation of 1.1 meV, which is four spacings of the lower half of the modes. The modes have Bose–Einstein statistics, and the structure is frozen at every temperature. Anharmonicity, the long free paths of sound waves, any electrons' heat and a film's interfaces are left out.", "known_error": "It usually reads low, and it failed its check on films. For about 55 bulk oxide glasses at room temperature, it gave a median 0.8 of the measured value, and 0.65 to 1.1 for eight in ten. About a quarter of those were measured as diffusivities, which we multiplied by our own heat capacities. For 19 oxide and nitride films the median was 0.8 too, but that range was 0.5 to 1.6, and it predicted the changes between one laboratory's films no better than assuming none. In–Zn and In–Ga–Zn oxides read 0.45 to 0.75, and no oxide of Hf or Zr could be checked. Other temperatures are nearly unchecked, and the cold values can be much lower still, as Si₃N₄'s was at 100 K.", "at_300_k_w_per_m_k": 0.749, "along_x_y_and_z_at_300_k_w_per_m_k": [0.8, 0.705, 0.741], "by_temperature_w_per_m_k": {"100 K": 0.341, "150 K": 0.493, "200 K": 0.607, "250 K": 0.689, "300 K": 0.749, "400 K": 0.824, "500 K": 0.866, "600 K": 0.891}}, "dielectric_response": {"method": "Perturbation theory in r²SCAN+rVV10 by our DFT code, on a shifted 2×2×2 mesh, with the ions' part from the harmonic modes at Γ. One soft mode can dominate that part in a cell.", "known_error": "These weren't themselves checked against measurements. In 356 oxide cells both constants were a median 2% above those of a method in VASP, whose static constant erred by about 25% against measured oxides. That one was 1.6 to 1.8 times too high for five of nine films with much La or Zr, and only 0.4 to 0.6 of the four highest measured constants, those of Nb₂O₅, SrTa₂O₆, LaLuO₃ and a bismuth borate.", "electronic_dielectric_constant": 5.42, "static_dielectric_constant": 33.2, "mean_born_charges_e": {"Bi": 4.58, "Nb": 5.98, "O": -2.67, "Ti": 5.04}}, "notes_on_the_results": {"remarks": ["One melt gave no relaxation. The relaxation stalled."]}, "run_times": ["r²SCAN+rVV10 relaxation, perturbation theory with a field and Allen–Feldman sums in our DFT code (97 atoms): 624 s on 16 vCPUs (AMD EPYC)."]}